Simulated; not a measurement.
{"film": "amorphous Ta₂O₅", "guest": "Ni", "charge": "0", "method": "Plane-wave PAW DFT in our DFT code, at Γ, in fixed periodic cells with one added atom of the guest. Many starts were proposed by a learned potential, and r²SCAN found every structure here, with a cutoff of 330 eV, coarse grids and a held total spin. Energies are single points at those structures, with a free spin and the program's search for lower electronic states, in r²SCAN, r²SCAN+rVV10 and PBEsol at 570 eV, and in HSE06 and DD-PBE0 at 510 eV. (The cutoffs are smooth, and the program's warnings quote their upper ends, 10% higher.) Another method may prefer another site, spin or path than r²SCAN's. DD-PBE0 is PBE0 with 1/ε∞ of exact exchange, here 0.23. A full shell with a wide gap was tested for a magnetic state only in r²SCAN. There is no spin–orbit coupling, and no thermal or zero-point term. A cell's highest filled and lowest empty Kohn–Sham levels are given where they lie at the guest, shifted for its images, which can put them outside the gap.", "cells": "The film is modelled by 6 periodic cells, with no surface, which were chosen from 8 for a low energy and a wide gap. First the learned potential PET-MAD-S 1.6 quenched them from the melt at a median rate of about 70 K/ps, with springs to keep hot anions from pairing. r²SCAN, in an earlier build of our DFT code, then aged each by keeping whichever of over 100 local disturbances lowered it, and r²SCAN+rVV10 relaxed it to zero stress. This record uses 3 of them.", "check_against_measurements": "This film and charge haven't been checked. In the method's main check, which it missed, singly charged ions' barriers in SiO₂ and As₂Se₃ were about a quarter too low. Six looser comparisons were from 56% too low to 31% too high, and four disputed or doubtful measurements were missed by factors of 2 to 9.", "known_errors": "Cells' barriers scatter by a median 21% of their mean. A missed chain leaves a barrier too high, and a missed site too low. Searched twice as hard from another seed, 11 barriers under 2.8 eV moved by a mean of 7% (37% at worst). Higher ones are usually too high: 11 moved by a mean of 12% (39% at worst), mostly downwards. The RPA, at r²SCAN's structures, differed from 113 full shells' barriers by a mean of 4%, and VASP's r²SCAN from 14 barriers by 1%. In cells four times as large, 9 barriers at charge +1 moved by a mean of 1.4%, and 3 other saddles weren't found again. Real films have rarer and deeper traps, and other defects, than a few small cells do.", "film_alone": {"atoms_in_a_cell": {"O": 75, "Ta": 30}, "density_g_per_cm3": 7.82, "r²SCAN_permittivity_at_Γ_as_a_median_of_three_cells": {"static": 22.33, "optical": 4.35}, "gap_at_Γ_eV": {"r²SCAN": 3.74, "r²SCAN+rVV10": 3.73, "PBEsol": 3.27, "HSE06": 4.81, "DD-PBE0": 5.39}}, "definitions": "A cell's barrier is the highest top on the lowest chain of hops found that takes the guest from its lowest site to a site at least 10 Å away, and counts from the lowest site. The search, in r²SCAN, pulled the guest from the low sites in many directions, ran elastic bands between some of them, converged the saddles that mattered, and relaxed to both sides of each. The other methods were run only at the first site and r²SCAN's one or two highest tops, so they can miss their own highest. It's that atom's own barrier, with no field and no other defect. The charge is the whole cell's, and the barrier has no correction for its images. The film's strain energy is that of its atoms as they stand, with the guest taken away, over the untouched film. Its lasting change compares the last site with the first, each emptied and relaxed. Two of the film's atoms count as bonded up to 0.33 Å over their covalent radii's sum, unless both are Si, Ge, B or P and they share two or more N, O or C neighbours. A bond is listed as broken or made only if their distance also changes by over 0.5 Å, and a metal's contacts with metals, Si or Ge aren't listed.", "this_charge's_mean_energy_over_the_stablest_at_mid-gap_eV": {"r²SCAN": 2.13, "HSE06": 3.16}, "mean_barrier_eV": {"r²SCAN": 1.12, "r²SCAN+rVV10": 1.13, "PBEsol": 0.92, "HSE06": 1.24, "DD-PBE0": 1.23}, "methods_spread_percent_of_r²SCAN's": 29, "methods_agree_on_the_cells'_order": true, "rates": {"about": "log₁₀ of the rate a second of such a move, from each method's mean barrier, with an assumed prefactor of 10¹³ a second, no field, and the film and the charge unchanged. An error of 0.2 eV is 1.5 powers of ten at 400 °C.", "100 °C": {"r²SCAN": -2.1, "r²SCAN+rVV10": -2.3, "PBEsol": 0.6, "HSE06": -3.7, "DD-PBE0": -3.6, "r²SCAN's_slowest_and_fastest_cells": [-3.3, -1.3]}, "400 °C": {"r²SCAN": 4.6, "r²SCAN+rVV10": 4.5, "PBEsol": 6.1, "HSE06": 3.7, "DD-PBE0": 3.8, "r²SCAN's_slowest_and_fastest_cells": [4.0, 5.0]}}, "by_cell": {"cell 1": {"search": "194 pulls and 36 bands met 81 sites and 15 converged saddles, in 6,344 force calls, of which the last 4,130 gained little or nothing.", "barrier_eV": {"r²SCAN": 1.09, "r²SCAN+rVV10": 1.09, "PBEsol": 0.85, "HSE06": 1.24, "DD-PBE0": 1.22}, "r²SCAN": {"lowest_site": {"film's_bonds_changed": "none", "neighbours_Å": "O 1.84, O 1.88, O 2.09", "guest's_Bader_charge_e": 0.45, "cell's_moment_μB": 0, "highest_filled_level": {"over_the_film's_valence_edge_eV": 2.29, "share_on_the_guest": 0.81}, "film's_strain_energy_eV": 1.13, "atoms_within_3.6_Å_of_the_guest_xyz": "O 1.43 -1.13 -0.26; O -1.23 1.39 0.26; O -1.80 -1.05 -0.04; Ta 2.26 0.07 1.03; Ta -0.50 2.18 1.78; O 1.22 1.17 2.33; O -0.43 -0.18 -2.89; Ta -3.07 0.42 -0.21; O -0.18 -3.41 -0.36; O 3.15 1.44 0.16; Ta 0.96 0.97 -3.22; O 0.22 2.49 -2.47; O 0.82 3.28 1.05; Ta -1.97 -2.97 -0.52"}, "highest_top": {"distance_from_the_lowest_site_Å": 3.6, "film's_bonds_changed_since_then": "none", "neighbours_Å": "O 1.81, O 1.91, O 2.04", "guest's_Bader_charge_e": 0.51, "cell's_moment_μB": 0, "highest_filled_level": {"over_the_film's_valence_edge_eV": 2.64, "share_on_the_guest": 0.74}, "film's_strain_energy_eV": 1.05, "atoms_within_3.6_Å_of_the_guest_xyz": "O 1.34 -1.01 0.67; O -0.98 1.62 0.27; O -1.41 -0.27 -1.45; Ta 0.68 2.43 -0.16; O 2.13 1.09 -1.02; Ta 2.18 -1.11 -1.06; O -2.40 -0.76 0.91; Ta -2.73 0.77 -0.29; O 1.13 -1.55 -2.50; Ta -0.72 -0.83 -3.09; O 1.21 0.45 3.03; Ta 1.47 -1.51 2.59; O 0.38 0.78 -3.27; O -0.48 -1.87 2.83"}, "hops": [{"top_eV": 1.09, "neighbours_at_the_top_Å": "O 1.81, O 1.91, O 2.04", "next_site_eV": 0.34, "neighbours_there_Å": "O 1.81, O 1.81, O 2.14, O 2.42", "guest_moves_Å": 4.4, "film's_largest_move_Å": 0.5, "lesser_sites_passed": 3}, {"top_eV": 0.99, "neighbours_at_the_top_Å": "O 1.86, O 1.99, O 2.06, O 2.29", "next_site_eV": 0.33, "neighbours_there_Å": "O 1.83, O 1.84, O 2.09, Ta 2.44", "guest_moves_Å": 1.5, "film's_largest_move_Å": 0.6}, {"top_eV": 0.94, "neighbours_at_the_top_Å": "O 1.85, O 1.94, O 2.29, O 2.39, Ta 2.41", "next_site_eV": 0.3, "neighbours_there_Å": "O 1.87, O 1.88, O 2.09, Ta 2.46", "guest_moves_Å": 2.4, "film's_largest_move_Å": 0.6}, {"top_eV": 0.75, "top_is": "the highest point of a pull or a band, as no saddle converged", "neighbours_at_the_top_Å": "O 1.95, O 2.04, O 2.15, Ta 2.39, O 2.40", "next_site_eV": 0.41, "neighbours_there_Å": "O 1.94, O 1.94, O 2.19, Ta 2.31", "guest_moves_Å": 1.8, "film's_largest_move_Å": 0.3}, {"top_eV": 0.97, "neighbours_at_the_top_Å": "O 1.93, O 2.15, O 2.30, Ta 2.32, O 2.33", "next_site_eV": 0.36, "neighbours_there_Å": "O 1.85, O 1.89, O 2.18", "guest_moves_Å": 1.9, "film's_largest_move_Å": 0.3, "lesser_sites_passed": 1}, {"top_eV": 0.89, "neighbours_at_the_top_Å": "O 1.90, O 2.03, O 2.08, O 2.37, Ta 2.56", "next_site_eV": 0.51, "neighbours_there_Å": "O 1.90, O 1.95, O 2.05, Ta 2.45", "guest_moves_Å": 2.3, "film's_largest_move_Å": 0.3, "lesser_sites_passed": 1}], "film's_bonds_changed_at_the_end": "none", "lasting_change_in_the_film_eV": 0.0}}, "cell 2": {"search": "414 pulls and 22 bands met 122 sites and 39 converged saddles, in 10,567 force calls, of which the last 4,088 gained little or nothing.", "barrier_eV": {"r²SCAN": 1.2, "r²SCAN+rVV10": 1.21, "PBEsol": 1.02, "HSE06": 1.24, "DD-PBE0": 1.25}, "r²SCAN": {"lowest_site": {"film's_bonds_changed": "none", "neighbours_Å": "O 1.85, O 1.87, O 2.41", "guest's_Bader_charge_e": 0.45, "cell's_moment_μB": 0, "highest_filled_level": {"over_the_film's_valence_edge_eV": 1.96, "share_on_the_guest": 0.83}, "film's_strain_energy_eV": 0.86, "atoms_within_3.6_Å_of_the_guest_xyz": "O -1.30 0.22 -1.29; O 1.44 0.44 1.10; O 0.57 -2.33 -0.25; Ta -2.16 1.33 0.00; Ta 1.89 1.80 -0.48; O 0.71 1.69 -2.04; O -0.49 -1.01 2.78; O -1.56 1.98 1.79; Ta 1.25 -0.09 2.87; O 2.88 0.20 -1.22; O 0.88 2.97 0.69; Ta -0.32 0.62 -3.16; O -3.24 0.00 0.65; O 0.83 -0.78 -3.31; O -1.44 3.17 -0.62"}, "highest_top": {"distance_from_the_lowest_site_Å": 3.8, "film's_bonds_changed_since_then": "none", "neighbours_Å": "O 1.85, O 1.88, O 2.11, O 2.36", "guest's_Bader_charge_e": 0.52, "cell's_moment_μB": 0, "highest_filled_level": {"over_the_film's_valence_edge_eV": 2.88, "share_on_the_guest": 0.82}, "film's_strain_energy_eV": 0.48, "atoms_within_3.6_Å_of_the_guest_xyz": "O -0.18 -0.63 1.72; O 0.97 0.65 -1.47; O -1.49 -1.18 -0.92; O 1.69 -1.61 0.39; Ta -1.65 -1.79 0.82; Ta -0.80 0.09 -2.45; Ta 1.87 -0.20 1.77; O -1.85 1.30 -1.29; O 2.42 1.43 1.15; O -2.56 -0.46 2.08; O 0.20 -1.48 -3.07; O -0.72 -3.38 0.82; O 0.90 0.81 3.39"}, "hops": [{"top_eV": 1.07, "neighbours_at_the_top_Å": "O 1.84, O 1.97, O 2.37, O 2.38, Ta 2.46", "next_site_eV": 0.64, "neighbours_there_Å": "O 1.78, O 1.87, O 2.26, Ta 2.51", "guest_moves_Å": 2.4, "film's_largest_move_Å": 0.3, "lesser_sites_passed": 3}, {"top_eV": 0.99, "neighbours_at_the_top_Å": "O 1.97, O 2.00, O 2.15, O 2.27, Ta 2.47", "next_site_eV": 0.48, "neighbours_there_Å": "O 1.86, O 1.88, O 2.27", "guest_moves_Å": 1.7, "film's_largest_move_Å": 0.3}, {"top_eV": 1.09, "neighbours_at_the_top_Å": "O 1.95, O 2.05, O 2.13, O 2.27, Ta 2.44, O 2.47", "next_site_eV": 0.66, "neighbours_there_Å": "O 1.88, O 1.88, O 2.17, Ta 2.37, Ta 2.48", "guest_moves_Å": 1.6, "film's_largest_move_Å": 0.4}, {"top_eV": 1.2, "neighbours_at_the_top_Å": "O 1.85, O 1.88, O 2.11, O 2.36", "next_site_eV": 0.29, "neighbours_there_Å": "O 1.83, O 1.84", "guest_moves_Å": 4.3, "film's_largest_move_Å": 0.4, "lesser_sites_passed": 1}, {"top_eV": 1.09, "neighbours_at_the_top_Å": "O 1.89, O 2.09, O 2.10", "next_site_eV": 0.32, "neighbours_there_Å": "O 1.84, O 1.87, O 2.06, Ta 2.37", "guest_moves_Å": 3.9, "film's_largest_move_Å": 0.2, "lesser_sites_passed": 2}, {"top_eV": 0.83, "neighbours_at_the_top_Å": "O 1.82, O 1.94, O 2.05, Ta 2.46", "next_site_eV": 0.55, "neighbours_there_Å": "O 1.84, O 1.84, O 2.01, Ta 2.44", "guest_moves_Å": 3.3, "film's_largest_move_Å": 0.4, "lesser_sites_passed": 2}], "film's_bonds_changed_at_the_end": "none", "lasting_change_in_the_film_eV": 0.0}}, "cell 3": {"search": "357 pulls and 31 bands met 110 sites and 40 converged saddles, in 9,928 force calls, of which the last 3,921 gained little or nothing.", "barrier_eV": {"r²SCAN": 1.06, "r²SCAN+rVV10": 1.08, "PBEsol": 0.89, "HSE06": 1.25, "DD-PBE0": 1.23}, "r²SCAN": {"lowest_site": {"film's_bonds_changed": "none", "neighbours_Å": "O 1.86, O 1.88, O 2.06, Ta 2.53", "guest's_Bader_charge_e": 0.35, "cell's_moment_μB": 0, "highest_filled_level": {"over_the_film's_valence_edge_eV": 1.86, "share_on_the_guest": 0.83}, "film's_strain_energy_eV": 1.5, "atoms_within_3.6_Å_of_the_guest_xyz": "O -1.21 0.93 1.06; O 1.18 -1.15 -0.91; O 0.20 1.92 -0.73; Ta 1.17 -2.00 1.02; Ta -1.34 -0.37 2.43; O -0.97 -0.63 -2.80; O 2.88 0.64 -0.73; O 1.99 -0.79 2.19; Ta -0.18 -2.37 -1.99; Ta -1.22 2.86 0.27; O -0.37 -2.06 2.36; O -2.77 -1.26 1.29; Ta 2.10 2.24 -1.31; O 0.22 -3.38 -0.32; O 0.05 0.44 3.42; O -2.04 -2.45 -1.52; O -2.37 2.26 -1.43"}, "highest_top": {"distance_from_the_lowest_site_Å": 4.4, "film's_bonds_changed_since_then": "none", "neighbours_Å": "O 1.82, O 2.02, O 2.08, O 2.33, Ta 2.44, Ta 2.47, Ta 2.71", "guest's_Bader_charge_e": 0.37, "cell's_moment_μB": 0, "highest_filled_level": {"over_the_film's_valence_edge_eV": 2.4, "share_on_the_guest": 0.77}, "film's_strain_energy_eV": 0.71, "atoms_within_3.6_Å_of_the_guest_xyz": "O -1.51 0.34 -0.96; O 0.58 -0.99 1.65; O 1.88 0.84 0.32; O -0.07 -1.79 -1.49; Ta 0.39 -2.38 0.42; Ta 0.79 1.02 2.11; Ta 1.68 -0.76 -1.99; O 0.13 0.11 -3.06; O 2.10 -2.19 -0.57; O -2.42 -0.97 1.81; O 0.32 2.73 1.61; Ta -1.65 -0.93 -2.61; O -0.73 0.75 3.21; O -0.58 2.54 -2.15; O 2.21 1.15 -2.32; O -1.31 -3.12 0.42; Ta -2.41 1.95 -1.48; O -2.00 2.83 0.13; O -2.97 -1.63 -1.13"}, "hops": [{"top_eV": 0.84, "top_is": "the highest point of a pull or a band, as no saddle converged", "neighbours_at_the_top_Å": "O 1.92, O 2.03, O 2.21, O 2.31, Ta 2.50", "next_site_eV": 0.31, "neighbours_there_Å": "O 1.81, O 1.83, Ta 2.43", "guest_moves_Å": 2.6, "film's_largest_move_Å": 1.4}, {"top_eV": 1.06, "neighbours_at_the_top_Å": "O 1.82, O 2.02, O 2.08, O 2.33, Ta 2.44, Ta 2.47, Ta 2.71", "next_site_eV": 0.45, "neighbours_there_Å": "O 1.81, O 1.85, Ta 2.48, Ta 2.64, Ta 3.11", "guest_moves_Å": 2.7, "film's_largest_move_Å": 0.6, "lesser_sites_passed": 1}, {"top_eV": 0.92, "neighbours_at_the_top_Å": "O 1.93, O 1.96, O 2.06, Ta 2.48", "next_site_eV": 0.17, "neighbours_there_Å": "O 1.82, O 1.89, O 2.07, Ta 2.38", "guest_moves_Å": 2.8, "film's_largest_move_Å": 0.9, "lesser_sites_passed": 2}, {"top_eV": 0.85, "neighbours_at_the_top_Å": "O 1.77, O 1.94, O 2.43, Ta 2.53", "next_site_eV": 0.01, "neighbours_there_Å": "O 1.85, O 1.91, O 2.17, Ta 2.41", "guest_moves_Å": 1.5, "film's_largest_move_Å": 0.8}, {"top_eV": 0.84, "neighbours_at_the_top_Å": "O 1.85, O 1.92", "next_site_eV": 0.31, "neighbours_there_Å": "O 1.88, O 1.94, O 2.12, Ta 2.36", "guest_moves_Å": 1.9, "film's_largest_move_Å": 0.3, "lesser_sites_passed": 1}, {"top_eV": 0.68, "neighbours_at_the_top_Å": "O 2.03, O 2.09, O 2.11, O 2.12, Ta 2.37", "next_site_eV": 0.47, "neighbours_there_Å": "O 1.83, O 1.91, O 2.13, Ta 2.46", "guest_moves_Å": 1.5, "film's_largest_move_Å": 0.3}], "film's_bonds_changed_at_the_end": {"broken": {"Ta–O": 1}}, "lasting_change_in_the_film_eV": 0.0}}}, "run_times": ["further relaxations at one charge, in r²SCAN at the searches' cutoff, in our DFT code, 3 runs (106 atoms): 97 to 107 s each on one H100.", "a stretch of the search for hops, in r²SCAN at the searches' cutoff, in our DFT code, 4 runs (106 atoms): 533 to 1,342 s each on one H100.", "bands that could complete a lower chain, in r²SCAN at the searches' cutoff, in our DFT code, 4 runs (106 atoms): 39 to 70 s each on one H100.", "single points in r²SCAN, with the search for lower states, in our DFT code, 9 runs (105 to 106 atoms): 271 to 2,946 s each on 8 vCPUs (AMD EPYC 9755, Intel Xeon 6975P-C).", "single points in r²SCAN, then r²SCAN+rVV10, then PBEsol, with the search for lower states, in our DFT code, 9 runs (106 atoms): 494 to 1,077 s each on 8 vCPUs (AMD EPYC 9755, Intel Xeon Platinum 8488C).", "single points in HSE06, then DD-PBE0, with the search for lower states, in our DFT code, 9 runs (106 atoms): 46 to 80 s each on one H100.", "relaxations of the film with the guest taken out, in r²SCAN at the searches' cutoff, in our DFT code, 3 runs (105 atoms): 158 to 253 s each on 4 vCPUs (AMD EPYC 9755)."]}